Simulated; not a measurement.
{"material": "amorphous Ga₀.₈Hf₀.₂O₁.₃₇N₀.₁₅ on Si", "family": "amorphous insulators on silicon, germanium and other cubic channels", "design": {"channel": "Si", "host": "Ga", "guest": "Hf", "share": 0.2, "nitrogen": 0.1}, "what": "one periodic stack of amorphous Ga₀.₈Hf₀.₂O₁.₃₇N₀.₁₅ and Si(001), with two interfaces", "formula": "Ga44Hf11N10O89Si88", "method": "A stack is periodic, with two abrupt interfaces on Si(001), and has no native oxide, interlayer, hydrogen or fixed charge. The insulator has just enough extra anions to take the electrons of the faces' cut bonds. The insulator was melted and quenched between the faces by the learned potential PET-MAD, with every mass set to 25 u, under restraints that keep the channel whole, its back bonds free of anions, the anions apart and the film unpolarised. Then r²SCAN relaxed it for up to about eight steps at one k-point, with the channel's inner planes held, and lined up the two sides by the potentials at their atoms. The insulator's edges are medians over 6 cells of the glass alone, which PET-MAD quenched and r²SCAN relaxed. They are from PBE0 with 1/ε∞ of exact exchange, in one snapshot of PET-MAD's zero-point and 300 K vibrations. The channel's edges are HSE06's at r²SCAN's lattice, with the valence edge raised as spin–orbit coupling raises r²SCAN's. The code is our DFT code, but for the channel's lattice and spin–orbit shift and the glass's ε∞, which are VASP's.", "check_against_measurements": {"summary": "This method failed its check, against internal photoemission from one group on 12 channels and photoemission from seven groups on silicon. Between channels, a change in the insulator's conduction edge over the channel's valence edge was 0.68 eV off (root mean square), where 0.5 was allowed and predicting no change gives 0.70. A change of insulator was 0.69 eV off for electrons, against 0.64, and 0.87 for holes, against 0.92. Without silica, both were about twice as far off as predicting no change. Against internal photoemission, the conduction edges of insulators other than silica lay 0.5 eV too low on silicon, on average, and 0.5 eV too high on germanium. Barriers for holes were 0.7 eV too high on average, and Al₂O₃'s and HfO₂'s on silicon 0.9 to 2.3 eV too high. Nine of the alloy channels weren't compared, SiGe among them. The channel's gap, which the barrier for electrons subtracts, is unchecked, as are the density, the permittivity and the bonds.", "properties": {}}, "caveats": ["The potential feels no long-range field, and it sets where the ions near the interface end up, and so the interface's dipole. Melting eight pairs again in r²SCAN moved their mean barriers by up to 0.7 eV, and the standard errors leave that out.", "A stack has a gap if r²SCAN gives it over 0.3 eV at its one k-point. The others are averaged in, and the mean is unsound if they are the majority.", "By our own rule, a cell is partly crystallised if its cations' strongest Bragg peak is over half a perfect crystal's. Glassy ones have 0.15 to 0.4 of it, and some lie between.", "The hybrid's gaps of these glasses can miss those of real films by about 2 eV either way. Silica's is 9.9 eV against a measured 8.9 (Afanas'ev and Stesmans, 2000)."], "this_stack": {"electron_barrier_ev": null, "hole_barrier_ev": null, "r2scan_gap_at_one_k_point_ev": 0.032}, "mean_of_all_stacks": {"electron_barrier_ev": null, "hole_barrier_ev": null, "percent_with_a_gap": 20.0}, "partly_crystallised": false, "strongest_bragg_peak_of_the_cations": 0.228, "mean_atom_of_the_channel_faces": {"bonds_to_insulator_anions": 2.0, "bonds_to_insulator_cations": 0.0, "bonds_along_the_face": 0.0, "share_with_under_four_bonds": 0.0}, "largest_force_left_ev_angstrom": 0.069, "quench_ps": 14.4, "structure_from_learned_potential": {"lattice_angstrom": [[10.88, 0.0, 0.0], [0.0, 10.88, 0.0], [0.0, 0.0, 32.649]], "sites_fractional": [["Si", 0.0133, 0.0258, 0.417], ["Si", 0.2372, 0.2179, 0.4116], ["Si", 0.9985, 0.4735, 0.4098], ["Si", 0.2707, 0.7625, 0.4264], ["Si", 0.4743, 0.9767, 0.4206], ["Si", 0.7856, 0.2754, 0.4228], ["Si", 0.5242, 0.5357, 0.4217], ["Si", 0.7494, 0.7234, 0.4159], ["Si", 0.1343, 0.3635, 0.3699], ["Si", 0.3785, 0.1103, 0.3725], ["Si", 0.1233, 0.8679, 0.3812], ["Si", 0.3766, 0.6301, 0.3783], ["Si", 0.6233, 0.3737, 0.3826], ["Si", 0.8715, 0.1288, 0.3756], ["Si", 0.6287, 0.8732, 0.3798], ["Si", 0.8814, 0.6172, 0.372], ["Si", 0.9977, 0.2467, 0.3315], ["Si", 0.2438, 0.9912, 0.3339], ["Si", 0.0028, 0.7515, 0.3342], ["Si", 0.2555, 0.5036, 0.334], ["Si", 0.5026, 0.2502, 0.3359], ["Si", 0.7467, 0.9996, 0.3353], ["Si", 0.5015, 0.7529, 0.335], ["Si", 0.7452, 0.4936, 0.3344], ["Si", 0.125, 0.125, 0.2916], ["Si", 0.375, 0.375, 0.2916], ["Si", 0.125, 0.625, 0.2916], ["Si", 0.375, 0.875, 0.2916], ["Si", 0.625, 0.125, 0.2916], ["Si", 0.875, 0.375, 0.2916], ["Si", 0.625, 0.625, 0.2916], ["Si", 0.875, 0.875, 0.2916], ["Si", 0.0, 0.0, 0.2499], ["Si", 0.25, 0.25, 0.2499], ["Si", 0.0, 0.5, 0.2499], ["Si", 0.25, 0.75, 0.2499], ["Si", 0.5, 0.0, 0.2499], ["Si", 0.75, 0.25, 0.2499], ["Si", 0.5, 0.5, 0.2499], ["Si", 0.75, 0.75, 0.2499], ["Si", 0.125, 0.375, 0.2083], ["Si", 0.375, 0.125, 0.2083], ["Si", 0.125, 0.875, 0.2083], ["Si", 0.375, 0.625, 0.2083], ["Si", 0.625, 0.375, 0.2083], ["Si", 0.875, 0.125, 0.2083], ["Si", 0.625, 0.875, 0.2083], ["Si", 0.875, 0.625, 0.2083], ["Si", 0.0, 0.25, 0.1666], ["Si", 0.25, 0.0, 0.1666], ["Si", 0.0, 0.75, 0.1666], ["Si", 0.25, 0.5, 0.1666], ["Si", 0.5, 0.25, 0.1666], ["Si", 0.75, 0.0, 0.1666], ["Si", 0.5, 0.75, 0.1666], ["Si", 0.75, 0.5, 0.1666], ["Si", 0.125, 0.125, 0.125], ["Si", 0.375, 0.375, 0.125], ["Si", 0.125, 0.625, 0.125], ["Si", 0.375, 0.875, 0.125], ["Si", 0.625, 0.125, 0.125], ["Si", 0.875, 0.375, 0.125], ["Si", 0.625, 0.625, 0.125], ["Si", 0.875, 0.875, 0.125], ["Si", 0.9981, 0.9991, 0.0818], ["Si", 0.2532, 0.2513, 0.0807], ["Si", 0.9991, 0.4982, 0.0823], ["Si", 0.2518, 0.7514, 0.0842], ["Si", 0.4981, 0.0023, 0.0824], ["Si", 0.7516, 0.249, 0.0823], ["Si", 0.5018, 0.4937, 0.0832], ["Si", 0.7538, 0.751, 0.0825], ["Si", 0.1243, 0.3778, 0.0388], ["Si", 0.3816, 0.1274, 0.0373], ["Si", 0.1332, 0.8775, 0.0416], ["Si", 0.3735, 0.6208, 0.0444], ["Si", 0.628, 0.3724, 0.04], ["Si", 0.8679, 0.1207, 0.0391], ["Si", 0.6317, 0.8844, 0.0423], ["Si", 0.874, 0.6205, 0.0398], ["Si", 0.018, 0.2242, 0.9998], ["Si", 0.235, 0.0196, 0.9954], ["Si", 0.016, 0.7404, 0.0025], ["Si", 0.2252, 0.5341, 0.9986], ["Si", 0.5224, 0.2403, 0.9932], ["Si", 0.7179, 0.0282, 0.9913], ["Si", 0.5267, 0.7272, 0.009], ["Si", 0.7306, 0.5126, 0.9949], ["O", 0.5482, 0.2687, 0.5914], ["O", 0.2441, 0.7005, 0.6865], ["Ga", 0.8483, 0.7378, 0.737], ["O", 0.8792, 0.0904, 0.7862], ["Ga", 0.2101, 0.3471, 0.866], ["O", 0.7978, 0.2292, 0.7136], ["O", 0.5594, 0.6152, 0.8235], ["Ga", 0.205, 0.2753, 0.5032], ["O", 0.2841, 0.5034, 0.955], ["O", 0.3993, 0.4786, 0.6393], ["O", 0.6958, 0.7568, 0.9009], ["Ga", 0.0418, 0.1309, 0.7609], ["O", 0.5847, 0.3461, 0.6682], ["O", 0.9021, 0.6107, 0.6949], ["N", 0.6217, 0.138, 0.9699], ["O", 0.5338, 0.3048, 0.5051], ["O", 0.9721, 0.0441, 0.5793], ["Ga", 0.0846, 0.6213, 0.6991], ["O", 0.1518, 0.5462, 0.7459], ["O", 0.9166, 0.6525, 0.601], ["Ga", 0.6618, 0.2041, 0.6865], ["O", 0.9963, 0.0024, 0.8985], ["Hf", 0.075, 0.2051, 0.5881], ["O", 0.1105, 0.04, 0.804], ["O", 0.8816, 0.2559, 0.8784], ["Ga", 0.4991, 0.9511, 0.8606], ["O", 0.3875, 0.3898, 0.7377], ["O", 0.6432, 0.6256, 0.4299], ["O", 0.2136, 0.0962, 0.61], ["Ga", 0.3948, 0.6543, 0.58], ["O", 0.9629, 0.7046, 0.8986], ["O", 0.2282, 0.3271, 0.5912], ["Ga", 0.3466, 0.7482, 0.7289], ["N", 0.0199, 0.7731, 0.7379], ["Hf", 0.5902, 0.7483, 0.7759], ["O", 0.769, 0.4519, 0.9521], ["O", 0.2756, 0.6356, 0.8196], ["N", 0.5533, 0.9161, 0.8063], ["O", 0.329, 0.1863, 0.5334], ["N", 0.9879, 0.5584, 0.8076], ["O", 0.1078, 0.4781, 0.885], ["Ga", 0.4848, 0.405, 0.9102], ["O", 0.5145, 0.0528, 0.4617], ["Ga", 0.9711, 0.3876, 0.6416], ["Ga", 0.6995, 0.2914, 0.5179], ["O", 0.083, 0.5149, 0.4469], ["O", 0.5461, 0.5658, 0.9105], ["Ga", 0.6647, 0.6113, 0.8716], ["Ga", 0.3222, 0.2663, 0.7703], ["O", 0.7488, 0.1369, 0.5439], ["Ga", 0.4306, 0.1793, 0.4841], ["O", 0.1156, 0.8041, 0.8388], ["O", 0.8282, 0.7707, 0.4548], ["Hf", 0.9185, 0.0626, 0.5187], ["Ga", 0.2779, 0.7633, 0.8675], ["O", 0.529, 0.7657, 0.5655], ["N", 0.2982, 0.9694, 0.6817], ["O", 0.4614, 0.5243, 0.4659], ["Ga", 0.0078, 0.1805, 0.905], ["Ga", 0.2821, 0.0733, 0.9004], ["O", 0.6289, 0.6267, 0.9912], ["Ga", 0.1549, 0.5719, 0.4927], ["Hf", 0.1934, 0.1258, 0.6785], ["O", 0.1016, 0.4944, 0.6562], ["Hf", 0.8685, 0.8509, 0.9129], ["O", 0.5537, 0.0903, 0.7152], ["O", 0.0575, 0.1977, 0.5224], ["N", 0.3015, 0.2569, 0.4564], ["Ga", 0.6454, 0.1266, 0.5885], ["O", 0.2533, 0.4426, 0.5134], ["O", 0.123, 0.1258, 0.4242], ["O", 0.2283, 0.7103, 0.4712], ["O", 0.5598, 0.8934, 0.6496], ["O", 0.2232, 0.3691, 0.8064], ["O", 0.4568, 0.3198, 0.9578], ["Ga", 0.8943, 0.5179, 0.5598], ["O", 0.9684, 0.2528, 0.9551], ["Hf", 0.6135, 0.4337, 0.6101], ["Ga", 0.7828, 0.3734, 0.9], ["O", 0.4909, 0.5143, 0.563], ["O", 0.7466, 0.8562, 0.7663], ["Ga", 0.4321, 0.4469, 0.5131], ["Ga", 0.2665, 0.9744, 0.7991], ["Ga", 0.8246, 0.6002, 0.6466], ["Ga", 0.8925, 0.7249, 0.5026], ["Ga", 0.2403, 0.5767, 0.9061], ["O", 0.3469, 0.2314, 0.6604], ["O", 0.7082, 0.0999, 0.6406], ["O", 0.7392, 0.4091, 0.5578], ["Ga", 0.8143, 0.2416, 0.7679], ["O", 0.4509, 0.0873, 0.8926], ["O", 0.4463, 0.6303, 0.7546], ["O", 0.9852, 0.383, 0.5829], ["O", 0.9497, 0.818, 0.9682], ["O", 0.806, 0.4305, 0.6396], ["O", 0.7649, 0.9569, 0.9517], ["O", 0.0417, 0.2342, 0.6483], ["Ga", 0.4183, 0.3727, 0.6836], ["O", 0.9395, 0.8693, 0.5301], ["O", 0.3736, 0.8715, 0.4348], ["N", 0.0631, 0.8579, 0.6425], ["O", 0.2693, 0.9867, 0.9489], ["O", 0.466, 0.7892, 0.9688], ["N", 0.6184, 0.3051, 0.8863], ["O", 0.8892, 0.383, 0.4265], ["O", 0.0026, 0.6008, 0.5203], ["Ga", 0.4772, 0.8918, 0.5997], ["Ga", 0.463, 0.9639, 0.6909], ["O", 0.4614, 0.3392, 0.8094], ["Ga", 0.6089, 0.1398, 0.9104], ["O", 0.7431, 0.6284, 0.766], ["O", 0.774, 0.2329, 0.4713], ["O", 0.0407, 0.0486, 0.7103], ["Ga", 0.0313, 0.9502, 0.8458], ["O", 0.9856, 0.2951, 0.7678], ["O", 0.6506, 0.1529, 0.7962], ["O", 0.2385, 0.6017, 0.5798], ["Ga", 0.6883, 0.7197, 0.5762], ["Hf", 0.9544, 0.847, 0.5934], ["Hf", 0.7502, 0.9829, 0.8145], ["N", 0.1732, 0.1972, 0.8876], ["O", 0.4518, 0.7983, 0.8802], ["O", 0.8262, 0.8569, 0.687], ["Ga", 0.7238, 0.9305, 0.6518], ["O", 0.3386, 0.8045, 0.6077], ["O", 0.4956, 0.8352, 0.7269], ["O", 0.3714, 0.1038, 0.7844], ["O", 0.4931, 0.0475, 0.5829], ["O", 0.9533, 0.0119, 0.4625], ["O", 0.8717, 0.8852, 0.845], ["O", 0.7357, 0.3697, 0.7941], ["O", 0.2975, 0.9455, 0.8548], ["N", 0.8003, 0.5145, 0.863], ["Ga", 0.9711, 0.5703, 0.8676], ["Ga", 0.5371, 0.7352, 0.9233], ["O", 0.1189, 0.6372, 0.9887], ["O", 0.7682, 0.8638, 0.5999], ["O", 0.6671, 0.0215, 0.8724], ["Ga", 0.6131, 0.2939, 0.8277], ["Ga", 0.9997, 0.8921, 0.6954], ["Hf", 0.1168, 0.7006, 0.788], ["Ga", 0.8153, 0.5174, 0.8035], ["Hf", 0.3634, 0.1982, 0.5956], ["Ga", 0.0783, 0.4294, 0.7808], ["O", 0.1988, 0.2002, 0.7359], ["O", 0.35, 0.4462, 0.8767], ["O", 0.2587, 0.8318, 0.7687], ["O", 0.6674, 0.619, 0.6223], ["Ga", 0.2349, 0.4806, 0.6178], ["O", 0.7747, 0.6477, 0.5355], ["Hf", 0.4048, 0.5171, 0.8012], ["Ga", 0.2314, 0.8393, 0.6503], ["Ga", 0.5294, 0.0569, 0.7718], ["O", 0.1273, 0.1232, 0.9955]]}, "structure_after_r2scan": {"lattice_angstrom": [[10.88, 0.0, 0.0], [0.0, 10.88, 0.0], [0.0, 0.0, 32.649]], "sites_fractional": [["Si", 0.0142, 0.0261, 0.416], ["Si", 0.235, 0.2201, 0.4097], ["Si", 0.9991, 0.4693, 0.4142], ["Si", 0.2683, 0.7645, 0.4243], ["Si", 0.4708, 0.9786, 0.42], ["Si", 0.7853, 0.2694, 0.4227], ["Si", 0.5235, 0.5372, 0.4215], ["Si", 0.7467, 0.7268, 0.4151], ["Si", 0.1316, 0.3676, 0.3701], ["Si", 0.3776, 0.1117, 0.3714], ["Si", 0.1228, 0.8686, 0.3801], ["Si", 0.3757, 0.6297, 0.3779], ["Si", 0.6228, 0.3719, 0.3835], ["Si", 0.8707, 0.1266, 0.375], ["Si", 0.6258, 0.8754, 0.3792], ["Si", 0.8851, 0.6174, 0.3743], ["Si", 0.997, 0.2477, 0.3321], ["Si", 0.2433, 0.9913, 0.3336], ["Si", 0.0022, 0.7501, 0.3343], ["Si", 0.2547, 0.504, 0.3338], ["Si", 0.5032, 0.2508, 0.3356], ["Si", 0.7457, 0.999, 0.3347], ["Si", 0.5004, 0.7528, 0.335], ["Si", 0.7477, 0.494, 0.3359], ["Si", 0.125, 0.125, 0.2916], ["Si", 0.375, 0.375, 0.2916], ["Si", 0.125, 0.625, 0.2916], ["Si", 0.375, 0.875, 0.2916], ["Si", 0.625, 0.125, 0.2916], ["Si", 0.875, 0.375, 0.2916], ["Si", 0.625, 0.625, 0.2916], ["Si", 0.875, 0.875, 0.2916], ["Si", 0.0, 0.0, 0.2499], ["Si", 0.25, 0.25, 0.2499], ["Si", 0.0, 0.5, 0.2499], ["Si", 0.25, 0.75, 0.2499], ["Si", 0.5, 0.0, 0.2499], ["Si", 0.75, 0.25, 0.2499], ["Si", 0.5, 0.5, 0.2499], ["Si", 0.75, 0.75, 0.2499], ["Si", 0.125, 0.375, 0.2083], ["Si", 0.375, 0.125, 0.2083], ["Si", 0.125, 0.875, 0.2083], ["Si", 0.375, 0.625, 0.2083], ["Si", 0.625, 0.375, 0.2083], ["Si", 0.875, 0.125, 0.2083], ["Si", 0.625, 0.875, 0.2083], ["Si", 0.875, 0.625, 0.2083], ["Si", 0.0, 0.25, 0.1666], ["Si", 0.25, 0.0, 0.1666], ["Si", 0.0, 0.75, 0.1666], ["Si", 0.25, 0.5, 0.1666], ["Si", 0.5, 0.25, 0.1666], ["Si", 0.75, 0.0, 0.1666], ["Si", 0.5, 0.75, 0.1666], ["Si", 0.75, 0.5, 0.1666], ["Si", 0.125, 0.125, 0.125], ["Si", 0.375, 0.375, 0.125], ["Si", 0.125, 0.625, 0.125], ["Si", 0.375, 0.875, 0.125], ["Si", 0.625, 0.125, 0.125], ["Si", 0.875, 0.375, 0.125], ["Si", 0.625, 0.625, 0.125], ["Si", 0.875, 0.875, 0.125], ["Si", 0.9958, 0.0012, 0.0819], ["Si", 0.2507, 0.2531, 0.0809], ["Si", 0.9974, 0.5002, 0.0823], ["Si", 0.2493, 0.754, 0.0842], ["Si", 0.4962, 0.0043, 0.0824], ["Si", 0.7489, 0.2519, 0.0825], ["Si", 0.4988, 0.4965, 0.0835], ["Si", 0.7522, 0.7531, 0.0824], ["Si", 0.1238, 0.3811, 0.0388], ["Si", 0.377, 0.1289, 0.0374], ["Si", 0.1297, 0.8795, 0.0414], ["Si", 0.3712, 0.624, 0.0445], ["Si", 0.6241, 0.3755, 0.0403], ["Si", 0.8649, 0.1245, 0.0393], ["Si", 0.6307, 0.8883, 0.0421], ["Si", 0.8719, 0.6227, 0.0397], ["Si", 0.015, 0.2295, 0.0008], ["Si", 0.2292, 0.0228, 0.9958], ["Si", 0.0137, 0.7421, 0.0027], ["Si", 0.2238, 0.5381, 0.9987], ["Si", 0.5153, 0.2449, 0.9947], ["Si", 0.714, 0.0355, 0.992], ["Si", 0.5236, 0.7317, 0.0096], ["Si", 0.7257, 0.5168, 0.996], ["O", 0.5409, 0.2718, 0.5867], ["O", 0.2239, 0.7157, 0.6898], ["Ga", 0.8323, 0.7512, 0.7384], ["O", 0.8628, 0.104, 0.7837], ["Ga", 0.2018, 0.359, 0.8663], ["O", 0.7715, 0.2538, 0.7123], ["O", 0.5544, 0.6336, 0.8284], ["Ga", 0.1998, 0.2864, 0.5005], ["O", 0.2825, 0.5113, 0.954], ["O", 0.3588, 0.5127, 0.6365], ["O", 0.6868, 0.7699, 0.9031], ["Ga", 0.0284, 0.1455, 0.7604], ["O", 0.5665, 0.3579, 0.6612], ["O", 0.8856, 0.6252, 0.6947], ["N", 0.6143, 0.1432, 0.9708], ["O", 0.5326, 0.3115, 0.5012], ["O", 0.9564, 0.0582, 0.5768], ["Ga", 0.0672, 0.6337, 0.7003], ["O", 0.1364, 0.5588, 0.7461], ["O", 0.9056, 0.6665, 0.6006], ["Ga", 0.6368, 0.2176, 0.6856], ["O", 0.9918, 0.0139, 0.8997], ["Hf", 0.0658, 0.2136, 0.5855], ["O", 0.0969, 0.0546, 0.8033], ["O", 0.871, 0.2613, 0.8794], ["Ga", 0.4858, 0.9627, 0.8613], ["O", 0.3841, 0.3897, 0.7301], ["O", 0.6426, 0.6271, 0.4287], ["O", 0.2007, 0.1033, 0.6053], ["Ga", 0.3839, 0.6411, 0.5894], ["O", 0.9516, 0.713, 0.897], ["O", 0.2175, 0.3348, 0.5869], ["Ga", 0.331, 0.7466, 0.7326], ["N", 0.0037, 0.7853, 0.7387], ["Hf", 0.5749, 0.7585, 0.7783], ["O", 0.76, 0.458, 0.9522], ["O", 0.2553, 0.6496, 0.8233], ["N", 0.535, 0.9298, 0.8062], ["O", 0.3249, 0.1948, 0.5308], ["N", 0.9755, 0.5686, 0.8085], ["O", 0.1002, 0.4876, 0.8862], ["Ga", 0.4751, 0.4167, 0.9134], ["O", 0.5107, 0.0576, 0.4606], ["Ga", 0.9596, 0.3942, 0.6412], ["Ga", 0.6934, 0.2886, 0.5166], ["O", 0.0783, 0.4862, 0.455], ["O", 0.5369, 0.5768, 0.9119], ["Ga", 0.6644, 0.6215, 0.8764], ["Ga", 0.3138, 0.2878, 0.7674], ["O", 0.7338, 0.1362, 0.5431], ["Ga", 0.4256, 0.1858, 0.4821], ["O", 0.0981, 0.8201, 0.8392], ["O", 0.8205, 0.7799, 0.4542], ["Hf", 0.9075, 0.0756, 0.5152], ["Ga", 0.258, 0.7814, 0.8702], ["O", 0.5121, 0.7637, 0.5691], ["N", 0.2873, 0.9868, 0.6795], ["O", 0.4603, 0.532, 0.4658], ["Ga", 0.9995, 0.1914, 0.9066], ["Ga", 0.2704, 0.0846, 0.902], ["O", 0.6248, 0.631, 0.9917], ["Ga", 0.1525, 0.5781, 0.4954], ["Hf", 0.1811, 0.1416, 0.6781], ["O", 0.0816, 0.5082, 0.6549], ["Hf", 0.8642, 0.8612, 0.9142], ["O", 0.5391, 0.0967, 0.7153], ["O", 0.0496, 0.2082, 0.5201], ["N", 0.2983, 0.263, 0.4541], ["Ga", 0.6294, 0.1252, 0.5876], ["O", 0.2564, 0.4482, 0.5121], ["O", 0.1224, 0.1272, 0.4223], ["O", 0.2149, 0.7105, 0.4671], ["O", 0.546, 0.8989, 0.6509], ["O", 0.2124, 0.3818, 0.8063], ["O", 0.4474, 0.3241, 0.9591], ["Ga", 0.8933, 0.5346, 0.5589], ["O", 0.9626, 0.2631, 0.9565], ["Hf", 0.6228, 0.4337, 0.6045], ["Ga", 0.7709, 0.3779, 0.9009], ["O", 0.4887, 0.5134, 0.5639], ["O", 0.7309, 0.8677, 0.7683], ["Ga", 0.4318, 0.4537, 0.513], ["Ga", 0.2538, 0.9892, 0.7995], ["Ga", 0.8138, 0.6099, 0.6458], ["Ga", 0.8817, 0.7376, 0.5027], ["Ga", 0.2229, 0.5931, 0.9089], ["O", 0.3293, 0.248, 0.6552], ["O", 0.6901, 0.1102, 0.6406], ["O", 0.7413, 0.4097, 0.5543], ["Ga", 0.799, 0.2561, 0.7663], ["O", 0.4379, 0.0995, 0.8929], ["O", 0.4265, 0.6371, 0.7624], ["O", 0.9838, 0.402, 0.5825], ["O", 0.9482, 0.8201, 0.9678], ["O", 0.7981, 0.4383, 0.6374], ["O", 0.7647, 0.9687, 0.952], ["O", 0.0313, 0.2423, 0.646], ["Ga", 0.3999, 0.393, 0.6762], ["O", 0.9249, 0.8816, 0.5298], ["O", 0.3709, 0.873, 0.4342], ["N", 0.047, 0.8734, 0.6427], ["O", 0.2619, 0.9903, 0.9487], ["O", 0.4588, 0.7956, 0.9702], ["N", 0.6047, 0.3155, 0.8867], ["O", 0.883, 0.3815, 0.4263], ["O", 0.9953, 0.6159, 0.5193], ["Ga", 0.4577, 0.8904, 0.602], ["Ga", 0.4487, 0.9662, 0.6926], ["O", 0.4523, 0.3596, 0.8065], ["Ga", 0.5962, 0.1495, 0.9113], ["O", 0.7295, 0.6399, 0.7674], ["O", 0.7801, 0.2226, 0.4719], ["O", 0.0284, 0.0626, 0.7098], ["Ga", 0.0188, 0.9687, 0.846], ["O", 0.9713, 0.3095, 0.766], ["O", 0.635, 0.1664, 0.7965], ["O", 0.2254, 0.6083, 0.5726], ["Ga", 0.6741, 0.7284, 0.5763], ["Hf", 0.9386, 0.8651, 0.5932], ["Hf", 0.7366, 0.9981, 0.8147], ["N", 0.1641, 0.2095, 0.888], ["O", 0.4353, 0.8109, 0.8814], ["O", 0.8106, 0.8739, 0.6891], ["Ga", 0.7074, 0.9421, 0.6532], ["O", 0.3258, 0.7969, 0.6136], ["O", 0.4796, 0.8328, 0.727], ["O", 0.3551, 0.1209, 0.7836], ["O", 0.4762, 0.0466, 0.5841], ["O", 0.956, 0.0124, 0.4617], ["O", 0.8596, 0.9052, 0.8457], ["O", 0.7242, 0.3813, 0.7949], ["O", 0.2812, 0.9591, 0.8553], ["N", 0.7914, 0.519, 0.8641], ["Ga", 0.9607, 0.5747, 0.8685], ["Ga", 0.5246, 0.7474, 0.9235], ["O", 0.1165, 0.6399, 0.9868], ["O", 0.7533, 0.8744, 0.601], ["O", 0.6522, 0.0323, 0.8723], ["Ga", 0.6, 0.3074, 0.828], ["Ga", 0.9839, 0.9055, 0.6963], ["Hf", 0.1014, 0.7144, 0.7897], ["Ga", 0.803, 0.5282, 0.8045], ["Hf", 0.3525, 0.2026, 0.5928], ["Ga", 0.0667, 0.4414, 0.7812], ["O", 0.1858, 0.217, 0.7343], ["O", 0.3446, 0.4603, 0.8761], ["O", 0.245, 0.8442, 0.7697], ["O", 0.6578, 0.6214, 0.6209], ["Ga", 0.1989, 0.4906, 0.6115], ["O", 0.7647, 0.6583, 0.5357], ["Hf", 0.3975, 0.5363, 0.8141], ["Ga", 0.2149, 0.851, 0.6529], ["Ga", 0.513, 0.072, 0.7725], ["O", 0.1222, 0.1271, 0.994]]}, "definitions": "The barrier for holes is the channel's valence edge less the insulator's, and that for electrons is the insulator's conduction edge less the channel's. By our own rule, the glass's valence edge passes over one filled level for every 20 anions, which in oxides usually puts it 0.2 to 0.7 eV under the highest, and with nitrogen can put it further. Its conduction edge passes over up to as many empty levels that are spread over fewer than ten atoms.", "notes_on_the_results": {"why_null": "Most of this design's stacks have no gap, so charge can cross their interfaces and pin the line-up. The mean barriers are left null, as are those of each stack with no gap."}, "run_times": ["r²SCAN and HSE06 on the channel's crystal in our DFT code (8 atoms): 26 s on 16 vCPUs (Intel Xeon).", "melt, quench and vibrations of the glass with PET-MAD, 6 runs (116 atoms): 2,248 to 2,426 s each on 4 vCPUs (AMD EPYC).", "r²SCAN relaxation of the glass in our DFT code, 6 runs (116 atoms): 146 to 1,427 s each on 16 vCPUs (AMD EPYC, Intel Xeon).", "levels of the glass in our DFT code, once with HSE06 and twice with dielectric-dependent PBE0, 6 runs (116 atoms): 472 to 779 s each on 16 vCPUs (AMD EPYC, Intel Xeon).", "melt and quench of the insulator on the channel with PET-MAD, 10 runs (242 atoms): 514 to 1,281 s each on 16 vCPUs (AMD EPYC, Intel Xeon).", "r²SCAN relaxation of the stack in our DFT code, 10 runs (242 atoms): 130 to 338 s each on 16 vCPUs (AMD EPYC, Intel Xeon)."]}